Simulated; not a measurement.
{"film": "Rh", "face": "Rh(100)", "precursor": "[RhCl(PF3)2]2", "co_reactants": ["H2O"], "about": "A calculated cycle of thermal atomic layer deposition (ALD), in growth on one face of the film itself, so it says nothing of nucleation on another material. Its values are calculated, and use a measurement only where they say so. The precursor and the process may never have been tried, and volatility wasn't calculated. * marks an adsorbed species, (g) a gas and (s) a solid. Formulas show which atoms are joined, and no multiple bonds.", "caveat": "In rev-vdW-DF2's tests of this slab with Cl, CO and an adatom, a finer k-mesh than the energies' moved an energy of adsorption by up to 0.01 eV (0.6%), a wider cell (where the site was the same) by 0.007 eV (0.4%), and more held layers by 0.02 eV (1.1%), where the percentages are of those energies' mean size.", "series": ["Thermal ALD on Rh(100) with H2O, in which the metal's precursor changes", "Thermal ALD on Rh(100) from [RhCl(PF3)2]2, in which the co-reactant changes", "Thermal ALD from [RhCl(PF3)2]2 and H2O, in which the film or its face changes"], "conditions": "[RhCl(PF3)2]2 at 10 Pa for 2 s, then H2O at 100 Pa for 10 s, each followed by 5 s in vacuum. Single RhCl(PF3)2 units are in equilibrium with larger molecules, which are taken to land as such units with no barrier.", "method": {"slab": "The slab was cut from the crystal at rev-vdW-DF2's lattice (a = 3.811 Å), and is 7.6 Å thick, with its lowest 60% of atoms held. In rev-vdW-DF2 its surface energy is 14% above that of the lowest face that was tried, (111).", "dft": "Plane-wave PAW DFT in our DFT code. Each adsorbed fragment and each step was calculated alone on a slab about 11 to 14 Å wide. Learned potentials proposed poses and paths, and rev-vdW-DF2 gave the structures and the adsorbates' harmonic vibrations. r²SCAN+rVV10, optB88-vdW and RPBE are single points on those. optB88-vdW is close kin to rev-vdW-DF2, so their agreement shows little. RPBE has no dispersion, and can leave a molecule unbound on those structures, which acts as a false barrier to its landing, so its kinetics means little for bulky precursors.", "network": "The steps were listed by rule: the loss of each ligand, the scissions of small fragments, chosen transfers of H and of ligands, and the ways to volatile products. A step outside that list may be faster. A metal complex or silane that any of our cycles doses is taken only in the pose in which it lands, even where a step makes it on the face. Some have a form that is lower by 0.2 to about 2 eV, so such a step can be far too slow.", "rates": "Harmonic transition-state theory, on the adsorbates' own modes less a saddle's lowest, with those under 50 cm⁻¹ raised to that, and ideal gases with their full entropy. There's no tunnelling, and equivalent paths count once. Diffusion and a molecule's landing in its adsorbed state are assumed to have no barrier. An atom joins or leaves a solid, with no barrier, as a bare adatom. On a flat face a lone one usually lies well above the solid, so the last ligand may leave more easily at a real step or island. A metal atom can also do so with one of the face's O, as at a kink, and in a further run with one halogen. Either can give etching, which may or may not be real. Where DFT's layers of a compound film's own elements, or of Al or Zn, gather into islands, atoms also pass straight between those and the solids, which can speed etching as well as growth, though a step's values are a lone adatom's. Other atoms first have to leave theirs.", "simulation": "Our own mean-field rate equations, with 15 sites a nm² and nothing fitted to measurements, ran from the clean face for up to 100 cycles. Residues can go on building up for thousands, so even a growth that isn't marked as still changing may later fall, or stop. By-products never return, one with a metal, Si or B but no C or H leaves no faster than its vapour pressure in that functional allows (where it isn't also a reactant, and the calculated solids and 100 Pa of O2 can make it up; RPBE's is often many powers of ten above the others', and can give false etching), and the face keeps its structure. In a cycle, residues stay on top and block the face, and a solid that their chemical potentials favour is only noted. The precursor was also run by itself, on the steps that all its cycles on this face share, and once more with its metal's carbides, nitrides, oxides and phosphides free to grow and one atomic layer of the film within reach. Any carbon of its own can also become graphite, with no barrier, in a third such run, and in no other. In those three its own O, and its N except on a nitride, are crowded as its other fragments are. No other solid has a surface of its own, so the model can miss the growth of an oxide that ends a real window. The cycles ended sooner only where they repeated exactly, or were very slow to integrate. Any others are marked as still changing if their deposit varied by over 5% plus 0.005 atoms a nm² in the last 30, unless they swing. A swing's mean can depend on the time steps. Bare foreign adatoms that are under 1e-20 a site name no solid, unless the face also holds islands of them, or bare carbon chains. A gas whose solids weren't calculated is assumed to have another halide's vapour pressure: RhCl3 takes RhI3's. In rev-vdW-DF2 at 300 °C, 37 pairs of one metal's like chlorides, bromides and iodides, of which at least one was under 100 Pa, differed by a mean 0.8 powers of ten (6% of the free energy of vaporisation), and Mo's and Rh's fluorides by up to 4.", "crowding": "A fragment's binding weakens as in DFT's layers of it, or of one with the same two or more atoms other than H, and steeply beyond the densest, which a small cell can make too sharp for a large ligand. Any other, and NH3, is raised by the layer's spreading pressure times its van der Waals footprint, and if it's volatile by at most its binding. Any attraction in DFT's layers is left out, unless single atoms gather into islands. A gas with a calculated vapour pressure counts as volatile above 1e-4 Pa, a sharp switch that can itself start or stop the growth. Only this cycle's own layers lend their curves, so another cycle on this face may crowd the same fragment differently. A molecule that may lie on top of the layer takes almost no room, so one that evaporates slowly can pile up past a layer. A metal complex's saddle is raised as its reactants are, and any other by the mean of its two sides. There are no hydrogen bonds between unlike species, so NH3 and H2O are hindered too much. In 5678 of our rev-vdW-DF2 calculations of a fragment or a saddle in a layer of another, made after this rule was chosen, the mean rise was 0.52 eV, and 0.80 eV by this rule, whose mean error was 0.50 eV (77% of the rises' mean size). 40% of those layers were of O, CO, Cl or F, and 75% on pure metals. A full layer can jam, since a step's products need their whole size in it, which can give a false lack of growth. Growth can be very sensitive to those sizes: making one residue 7% smaller cut one cycle's a hundredfold, and giving fragments that differ only in H their own sizes, in place of one, moved some onsets by over 200 K, in several functionals alike. The model also assumes that H crowds only H, that bare metal atoms crowd only each other, that a co-reactant's own O, N, halogen, Si, B, Al or Zn species crowd only each other (but for O beside a halide or oxide precursor), and that all the rest crowd each other. In DFT's layers those groups do crowd each other. The assumption stands in for a real layer's defects and for reactions on top of it, so the groups' amounts can add up to more than a real face holds. One further run has a single group."}, "checks_against_measurements": ["This model missed our pass mark against published processes (70% of each outcome right, and temperatures within 50 K, better than guessing their median and 75% in order). So did an earlier version, whose cases guided its changes. It ran at its own doses, on flat faces, and is fitted to no case, but wasn't built blind to any. Growth counted, self-limited or not, at any temperature that the paper tried, unless one foreign solid stayed favoured. The figures are rev-vdW-DF2's. Its new cases are too few for a pass. Of 6 processes that grew the metal, it grew it in 3, but all of those are just old cases with one more dose. In 6 that grew an oxide or a nitride, it grew no metal, but nothing else either. For 7 precursors, its temperatures of decomposition were a mean 219 K from the published ones (42% of the absolute temperature; +162 K with its sign), or 120 K (23%; +40 K) if their carbon can become graphite, against 85 K for guessing their median. Many of the published ones are only upper bounds, and one is disputed. On the old cases, which are no test of the changes, it grew the metal in 19 of the 24 that did (RPBE in 4, and rev-vdW-DF2 in 2 if every adsorbate crowds every other), and wrongly in 3 of the 11 that didn't. It was off by 78 K (16%; +58 K) in 18 lowest reported temperatures of growth, against 47 K for guessing, and by 267 K (50%; +255 K) in 8 of decomposition, or 126 K (24%; +37 K) with graphite, against 86 K. Temperatures outside 50 to 650 °C count as those ends, and without graphite 9 of the 15 precursors didn't decompose below 650 °C. Most of the processes that grew the metal burn the ligands of Ru, Rh or Ir, and none confirms the model's growth from a chloride, or of a silicide or an aluminide.", "The model also missed our pass mark on published processes for Co, Cu, Ni, Pt, W and four nitrides, with no silicide or aluminide among them. They were listed beforehand, but the model was then changed after runs on closely related cycles, and a few weren't calculated. In rev-vdW-DF2 it grew the metal in 13 of 15 that did (7 if every adsorbate crowds every other, and 4 in RPBE), though two of those were only a Cu precursor's own decomposition. The count stayed at 13 until more of nitrogen's steps were added, which made it 14, but that came after these results had been seen, so the gain is no test. It grew the metal in just 2 of 12 more that had been set aside as poorer tests. It grew a conducting nitride in 2 of 10 that did, and only from 450 °C. Of 28 that gave an oxide, another nitride or nothing, it wrongly grew the conductor in 11 (4 with that crowding), and nothing in 14. With O₂ or O₃ as the only co-reactant, all 12 processes of Co, Cu, Ni and W really gave oxides, but it gave the metal in 7. It was off by a mean 122 K (23% of the absolute temperature; +89 K with its sign) in 11 lowest reported temperatures of growth, most of all on the nitrides, against 79 K for guessing their median. In 11 temperatures of decomposition, many only bounds and none on Cu or Ni, it was off by 264 K (51%; +264 K), or 135 K (26%; +84 K) with graphite, against 66 K. Those figures count as 650 °C the 2 that didn't grow below that, and the 7 that didn't decompose (1 with graphite).", "Against the tabulated enthalpies of 26 whole reactions of 12 precursors (halides, carbonyls and RuO₄), for each molecule of precursor, the mean absolute error was 1.57 eV (47% of the mean size) in rev-vdW-DF2, 1.59 (47%) in r²SCAN+rVV10, 1.94 (57%) in optB88-vdW and 1.76 (52%) in RPBE. Every one was too far uphill in every method, so the methods' spread doesn't show this error. VASP repeated three of them in all but RPBE, and was a further 0.05 to 0.36 eV uphill (2% to 13% of the error). In rev-vdW-DF2, 93 differences between them of over 0.3 eV (5.1 on average) were 15% off, and 95% had the right sign. So rev-vdW-DF2 missed our pass mark (0.5 eV and 15%). For 3 that burn two precursors' ligands, the mean absolute error was 5.53 eV (8.9% of the mean size) in rev-vdW-DF2, 4.46 (7.1%) in r²SCAN+rVV10, 5.67 (9.1%) in optB88-vdW and 4.88 (7.8%) in RPBE. So rev-vdW-DF2 missed our pass mark (the same).", "Against 15 barriers of small molecules on Ru, Rh, Ir and NiAl, derived from measurements (three are those of functionals that match molecular beams, one of them RPBE), the mean absolute error was 0.41 eV (46% of the mean size) in rev-vdW-DF2, 0.50 (55%) in r²SCAN+rVV10, 0.35 (39%) in optB88-vdW and 0.16 (18%) in RPBE. On average rev-vdW-DF2 put the 7 from the gas 0.56 eV (77%) too low, the 5 splittings on the surface 0.29 eV (31%) too low and the 3 recombinations 0.28 eV (22%) too high. In rev-vdW-DF2, 29 differences between them of over 0.2 eV (0.87 on average) were 58% off, and 86% had the right sign. So rev-vdW-DF2 missed our pass mark (0.2 eV and 25%, with differences under 50% off and 85% right in sign). RPBE met it. Trends between faces are barely tested. No measured case had a halogen, a precursor or a large ligand, or was on Mo or a silicide.", "Against 9 binding energies of H, O and small molecules on Ru, Rh and Ir, derived from measurements, the mean absolute error was 0.33 eV (29% of the mean size) in rev-vdW-DF2, 0.49 (43%) in r²SCAN+rVV10, 0.33 (29%) in optB88-vdW and 0.29 (25%) in RPBE. In rev-vdW-DF2, all of them were too strong. RPBE's error is mostly that of NH₃ and two alkanes, which it binds too weakly or not at all. In rev-vdW-DF2, 7 differences between them of over 0.2 eV (0.61 on average) were 25% off, and 100% had the right sign. So rev-vdW-DF2 missed our pass mark (0.2 eV and 25%, with differences under 50% off and 85% right in sign). Trends between faces are barely tested. No measured case had a halogen, a precursor or a large ligand, or was on Mo or a compound."], "this_network": {"fragments": 27, "steps": {"with a saddle": 21, "with no saddle on their lowest proposed path": 4, "with an estimated top": 1, "dropped, since a fragment of theirs falls apart by itself": 4}, "layers": 7}, "how_steps_are_given": "Each functional's list is the reaction energy and the barrier (electronic, in eV), and log10 of the rate constant per second at 200, 300 and 400 °C. All are for the bare face, and count from reactants that lie apart, so crowding changes them. A rate is the constant times each reactant's coverage, and a landing's is for one site at its dose's pressure. The bonds and the prefactor are rev-vdW-DF2's, and the prefactor goes with the electronic barrier at 300 °C. The lists of fastest steps rank only scissions, chosen transfers and desorption, and not additions or most other reverse steps, which may be faster.", "cycle": {"simulation": "rev-vdW-DF2's at 325 °C", "outcome": "unlimited growth, with solid RhO2 favoured", "its last cycle's balance for each Rh atom, to two figures, without traces but with side reactions, which an endless supply of gas can make huge": "RhCl(PF3)2(g) + 0.53 H2O(g) → Rh(s) + 2 PF3(g) + 0.27 O2(g) + HCl(g)", "route": "One closed route along that cycle's net flows, for one unit of Rh. Others run beside it, so its net reaction needn't be the balance.", "net": {"reaction": "RhCl(PF3)2(g) + 1/2 H2O(g) → Rh(s) + 2 PF3(g) + 1/4 O2(g) + HCl(g)", "electronic energy, and free energy at 200, 300 and 400 °C with each gas at 1 bar, in eV": {"rev-vdW-DF2": [1.1, -0.27, -0.51, -0.74], "r²SCAN+rVV10": [1.6, 0.24, 0.0, -0.24], "optB88-vdW": [1.13, -0.24, -0.48, -0.71], "RPBE": [1.27, -0.09, -0.34, -0.57]}, "agreement": "The functionals disagree on the sign at 300 °C, where they differ by up to 0.51 eV, or 153% of its mean size.", "by_other_methods": {"about": "Enthalpy at 298 K, partly from measurement. The gases and the solid's free atoms are in each method, in Gaussians, with rev-vdW-DF2's vibrations. The atoms condense by their elements' measured enthalpies of sublimation (CRC Handbook, 2000), and a compound forms from its elements in rev-vdW-DF2. It has no spin–orbit coupling, whose lowering of a heavy atom would put deposition further downhill. No rate or simulation uses it. Against the tabulated enthalpies of 12 reductions of gaseous halides and oxides by H₂, the mean absolute error was 0.46 eV (20% of the mean size) in ωB97M-V, 0.55 (23%) in ωB97M(2) and 0.35 (15%) in CCSD(T). So ωB97M-V missed our pass mark (0.5 eV and 15%). On the 26 reactions by which the slabs' methods were checked, the mean absolute error was 0.72 eV (21% of the mean size) in ωB97M-V, 0.85 (25%) in ωB97M(2) and 0.32 (9.4%) in CCSD(T). On the 3 that burn ligands, the mean absolute error was 1.68 eV (2.7% of the mean size) in ωB97M-V, 1.68 (2.7%) in ωB97M(2) and 0.32 (2.1%) in CCSD(T) (on the 1 that gave a value). No scored case had Rh or Ir.", "enthalpy_at_25_°C_eV": {"CCSD(T)": 0.95, "ωB97M-V": 0.59, "ωB97M(2)": 1.02}}}, "doses": [{"dose": "[RhCl(PF3)2]2", "sum": "RhCl(PF3)2(g) + 1/2 O* → Rh(s) + 2 PF3(g) + 1/4 O2(g) + Cl*", "steps": [{"step": "RhCl(PF3)2(g) → RhCl(PF3)2*", "rev-vdW-DF2": [-3.95, 0.0, -0.9, 1.1, 2.5], "r²SCAN+rVV10": [-4.56, 0.0, -2.0, 0.2, 1.8], "optB88-vdW": [-4.0, 0.0, -1.2, 0.9, 2.3], "RPBE": [-2.1, 0.0, 2.7, 3.6, 3.6]}, {"step": "RhCl(PF3)2* → RhCl(PF3)* + PF3*", "rev-vdW-DF2": [-0.25, 0.05, 11.5, 11.6, 11.6], "r²SCAN+rVV10": [-0.18, 0.07, 11.3, 11.4, 11.5], "optB88-vdW": [-0.24, 0.05, 11.4, 11.5, 11.6], "RPBE": [-0.47, 0.07, 11.2, 11.3, 11.4], "bonds_at_the_saddle": "Rh–P 3.25 Å", "log10_prefactor": 12.0}, {"step": "RhCl(PF3)* → RhCl* + PF3*", "rev-vdW-DF2": [-0.11, 0.12, 11.2, 11.4, 11.5], "r²SCAN+rVV10": [-0.1, 0.0, 12.4, 12.4, 12.4], "optB88-vdW": [-0.12, 0.14, 11.0, 11.2, 11.4], "RPBE": [-0.28, 0.34, 8.9, 9.5, 9.9], "bonds_at_the_saddle": "Rh–F 2.54 Å", "log10_prefactor": 12.5}, {"step": "PF3* → PF3(g)", "times": "2", "rev-vdW-DF2": [1.85, 1.85, -2.3, 0.9, 3.2], "r²SCAN+rVV10": [2.31, 2.31, -7.2, -3.1, -0.3], "optB88-vdW": [1.85, 1.85, -2.3, 0.9, 3.1], "RPBE": [1.27, 1.27, 3.9, 6.1, 7.5], "log10_prefactor": 17.2}, {"step": "RhCl* → Rh* + Cl*", "rev-vdW-DF2": [-0.23, 0.17, 10.5, 10.8, 11.0], "r²SCAN+rVV10": [-0.38, 0.08, 11.5, 11.7, 11.7], "optB88-vdW": [-0.2, 0.17, 10.5, 10.8, 11.0], "RPBE": [0.12, 0.41, 8.0, 8.7, 9.3], "bonds_at_the_saddle": "Rh–Cl 2.54 Å", "log10_prefactor": 12.3}, {"step": "2 O* → O2*, with no saddle by assumption", "times": "1/4", "note": "Many starts of O2* fell apart as they relaxed on the learned potential PET-MAD, so the simulation lets it split and rejoin with no saddle, beside any path that has one. DFT didn't test that.", "reaction_energy_eV": {"rev-vdW-DF2": 2.43, "r²SCAN+rVV10": 2.73, "optB88-vdW": 2.43, "RPBE": 2.09}}, {"step": "O2* → O2(g)", "times": "1/4", "rev-vdW-DF2": [1.94, 1.94, -3.6, -0.2, 2.2], "r²SCAN+rVV10": [1.91, 1.91, -3.3, 0.1, 2.5], "optB88-vdW": [1.97, 1.97, -4.0, -0.4, 2.0], "RPBE": [1.27, 1.27, 3.4, 5.7, 7.2], "log10_prefactor": 16.9}, {"step": "Rh* → Rh(s)", "reaction_energy_eV": {"rev-vdW-DF2": -0.83, "r²SCAN+rVV10": -0.84, "optB88-vdW": -0.76, "RPBE": -0.67}}]}, {"dose": "H2O", "sum": "1/2 H2O(g) + Cl* → HCl(g) + 1/2 O*", "steps": [{"step": "H2O(g) → H2O*", "times": "1/2", "rev-vdW-DF2": [-0.52, 0.0, 5.3, 5.2, 5.2], "r²SCAN+rVV10": [-0.65, 0.0, 5.3, 5.2, 5.2], "optB88-vdW": [-0.53, 0.0, 5.3, 5.2, 5.2], "RPBE": [-0.12, 0.0, 4.3, 4.3, 4.4]}, {"step": "H2O* + O* → 2 OH*", "times": "1/2", "rev-vdW-DF2": [-0.34, 0.0, 11.4, 11.2, 11.1], "r²SCAN+rVV10": [-0.41, 0.0, 11.3, 11.2, 11.0], "optB88-vdW": [-0.37, 0.0, 11.6, 11.4, 11.2], "RPBE": [-0.29, 0.0, 10.9, 10.8, 10.7], "bonds_at_the_saddle": "O–H 1.03 Å, H–O 1.56 Å", "log10_prefactor": 11.2}, {"step": "OH* → H* + O*", "rev-vdW-DF2": [0.03, 0.86, 5.6, 6.9, 7.8], "r²SCAN+rVV10": [-0.03, 0.95, 4.7, 6.1, 7.2], "optB88-vdW": [0.06, 0.92, 5.0, 6.4, 7.4], "RPBE": [0.17, 0.95, 4.6, 6.1, 7.1], "bonds_at_the_saddle": "O–H 1.44 Å", "log10_prefactor": 14.5}, {"step": "Cl* + H* → HCl(g)", "note": "No minimum was found for HCl*, whose pieces stand for it.", "rev-vdW-DF2": [2.08, 2.08, -6.7, -2.9, -0.2], "r²SCAN+rVV10": [2.45, 2.45, -10.7, -6.2, -3.0], "optB88-vdW": [2.03, 2.03, -6.2, -2.5, 0.1], "RPBE": [1.33, 1.33, 1.3, 3.7, 5.4], "log10_prefactor": 15.4}]}]}, "competing_reactions": {"fastest_steps_of_each_reactant_and_ligand": {"RhCl(PF3)2*": [{"step": "RhCl(PF3)2* → Rh(PF3)2* + Cl*, with no saddle by assumption", "note": "Many starts of RhCl(PF3)2* fell apart as they relaxed on the learned potential PET-MAD, so the simulation lets it split and rejoin with no saddle, beside any path that has one. DFT didn't test that.", "reaction_energy_eV": {"rev-vdW-DF2": -0.36, "r²SCAN+rVV10": -0.57, "optB88-vdW": -0.26, "RPBE": 0.02}}, {"step": "RhCl(PF3)2* → RhCl(PF3)* + PF3*", "values": "as above"}, {"step": "RhCl(PF3)2* → Rh(PF3)2* + Cl*", "rev-vdW-DF2": [-0.36, 0.21, 9.9, 10.2, 10.5], "r²SCAN+rVV10": [-0.57, 0.23, 9.7, 10.1, 10.4], "optB88-vdW": [-0.26, 0.22, 9.7, 10.1, 10.4], "RPBE": [0.02, 0.21, 9.9, 10.3, 10.5], "bonds_at_the_saddle": "Rh–Cl 3.23 Å", "log10_prefactor": 12.1}, {"step": "RhCl(PF3)2* → RhCl(PF3)2(g)", "rev-vdW-DF2": [3.95, 3.95, -24.0, -16.8, -11.8], "r²SCAN+rVV10": [4.56, 4.56, -30.5, -22.2, -16.4], "optB88-vdW": [4.0, 4.0, -24.5, -17.3, -12.2], "RPBE": [2.1, 2.1, -4.3, -0.6, 2.0], "log10_prefactor": 17.9}], "H2O*": [{"step": "H2O* + F* → HF* + OH*", "note": "Its lowest proposed path had no saddle. Any further barrier is the height of a pose on that path over the lowest one.", "rev-vdW-DF2": [0.14, 0.14, 12.4, 12.7, 12.9], "r²SCAN+rVV10": [0.23, 0.24, 11.4, 11.8, 12.2], "optB88-vdW": [0.17, 0.17, 12.1, 12.4, 12.7], "RPBE": [0.07, 0.07, 13.0, 13.1, 13.1], "log10_prefactor": 13.9}, {"step": "H2O* + O* → 2 OH*", "values": "as above"}, {"step": "H2O* → H2O(g)", "rev-vdW-DF2": [0.52, 0.52, 9.7, 10.5, 11.0], "r²SCAN+rVV10": [0.65, 0.65, 8.3, 9.3, 10.0], "optB88-vdW": [0.53, 0.53, 9.6, 10.4, 10.9], "RPBE": [0.12, 0.12, 13.0, 13.1, 13.1], "log10_prefactor": 15.0}], "PF3*": [{"step": "PF3* → PF2* + F*", "rev-vdW-DF2": [0.05, 0.91, 3.4, 5.0, 6.2], "r²SCAN+rVV10": [-0.06, 0.97, 2.8, 4.5, 5.8], "optB88-vdW": [0.11, 0.93, 3.2, 4.9, 6.1], "RPBE": [0.24, 1.09, 1.5, 3.4, 4.8], "bonds_at_the_saddle": "F–P 2.28 Å", "log10_prefactor": 13.1}, {"step": "PF3* → PF3(g)", "values": "as above"}]}, "the_precursor_alone": {"about": "One dose and purge of the precursor on the clean face at 400 °C, in rev-vdW-DF2's simulation.", "gases_given_off_less_taken_up_per_nm2": {"PF3(g)": 17, "[RhCl(PF3)2]2(g)": -2.9, "RhCl(PF3)2(g)": -2.8, "Cl2(g)": 0.82}, "left_on_each_nm2": {"Cl*": 6.9}, "doubt": "For its gases to leave at 400 °C, the model's crowding has to weaken their binding: Cl2's by at least 2.6 eV. On a real face they may stay, or react in another way.", "one_of_its_routes": "[RhCl(PF3)2]2(g) → 2 Rh(s) + 4 PF3(g) + 2 Cl*", "steps": [{"step": "[RhCl(PF3)2]2(g) → 2 RhCl(PF3)2*", "rev-vdW-DF2": [-5.56, 0.0, 3.5, 3.5, 3.4], "r²SCAN+rVV10": [-6.58, 0.0, 3.5, 3.5, 3.4], "optB88-vdW": [-5.61, 0.0, 3.5, 3.5, 3.4], "RPBE": [-2.56, 0.0, 3.5, 2.3, 0.3]}, {"step": "RhCl(PF3)2* → RhCl(PF3)* + PF3*", "times": "2", "values": "as above"}, {"step": "RhCl(PF3)* → RhCl* + PF3*", "times": "2", "values": "as above"}, {"step": "PF3* → PF3(g)", "times": "4", "values": "as above"}, {"step": "RhCl* → Rh* + Cl*", "times": "2", "values": "as above"}, {"step": "Rh* → Rh(s)", "times": "2", "values": "as above"}]}, "by_thermodynamics": {"about": "Each reactant's most favourable overall reaction by itself or with the film, whatever its rate, among the calculated solids and this network's gases, by rev-vdW-DF2's free energy at 300 °C.", "[RhCl(PF3)2]2": {"reaction": "[RhCl(PF3)2]2(g) → 2 Rh(s) + 4 PF3(g) + Cl2(g)", "electronic energy, and free energy at 200, 300 and 400 °C with each gas at 1 bar, in eV": {"rev-vdW-DF2": [3.83, 0.48, -0.14, -0.76], "r²SCAN+rVV10": [5.17, 1.83, 1.2, 0.59], "optB88-vdW": [3.93, 0.59, -0.03, -0.65], "RPBE": [3.63, 0.29, -0.34, -0.95]}, "agreement": "The functionals disagree on the sign at 300 °C, where they differ by up to 1.54 eV, or 360% of its mean size."}, "H2O": "none"}, "decomposition_in_the_gas": {"method": "Single points in Gaussian bases in our DFT code, on PBE0-D3(BJ) structures, for the single steps that a search with the learned potential OrbMol-v2 found likeliest. Saddles have transition-state theory's rates, and bonds that break without one a ceiling, from rejoining at every collision. The rates are for 10 Pa of the vapour in 100 Pa of N2, and are forward ones alone, so less is lost where the products rejoin. Surfaces, chains and routes of several steps aren't counted, and can be far faster. Against 5 measured rates of silanes' and aluminium alkyls' eliminations at high pressure, the rates were off by a mean factor of 18.1 in ωB97M-V, 19.8 in PBE0-D3(BJ) and 86.0 in r²SCAN-D4. As free-energy barriers, in ωB97M-V, 8 differences between them of over 0.2 eV (0.68 on average) were 29% off, and 100% had the right sign. So ωB97M-V missed our pass mark (tenfold, with differences under 50% off and 85% right in sign). No transition metal's rate was checked, nor the slowing at low pressure. These rates aren't in the simulation.", "[RhCl(PF3)2]2": {"fastest_at_400_°C": "Rh2Cl2(PF3)4 → Rh2Cl2(PF3)3 + PF3", "log10 of a ceiling on the calculated channels' forward rate per second at 200, 300 and 400 °C": {"ωB97M-V": [-3.0, 1.0, 3.8], "PBE0-D3(BJ)": [-5.1, -0.7, 2.4], "r²SCAN-D4": [-7.0, -2.3, 1.1], "ωB97M(2)": [-5.8, -1.3, 1.9]}, "notes_on_the_results": {"doubts": ["The splitting of Rh2Cl2(PF3)4 isn't counted as decomposition. In ωB97M-V, under 0.1% of the formula units in 10 Pa are single RhCl(PF3)2 at 100 °C, and 0.626% at 400 °C. The total lacks their reactions with each other, and the oligomers' own channels, but for a neutral ligand's loss."]}}, "H2O": {"fastest_at_400_°C": "H2O → OH + H", "log10 of a ceiling on the calculated channels' forward rate per second at 200, 300 and 400 °C": {"ωB97M-V": [-45.4, -36.0, -29.4], "PBE0-D3(BJ)": [-44.1, -35.0, -28.5], "r²SCAN-D4": [-44.1, -34.9, -28.5], "ωB97M(2)": [-45.7, -36.3, -29.6], "CCSD(T)": [-45.7, -36.3, -29.6]}}}}, "simulated_growth": {"about": "Simulated every 25 °C. Growth is the metal's atoms a nm² in the last cycle, and counts from 0.15. It's unlimited, as in chemical vapour deposition, if it's over 30 or if a dose of the precursor by itself still deposits over a quarter as much after 200 to 1,900 s of it, on the shared steps, which lack any traps or routes that this cycle's add. That deposit may then still be changing, by tenfold or more. What one reactant deposits otherwise is named at about that share, and etching is a net loss of the metal. Such rates assume an endless supply of gas. Self-limited growth needn't be saturated, since the cycle may clear the residues that stop a reactant by itself. A window is where growth is self-limited, the metal's share of the deposit is within 9 at.% of the film's, the precursor doesn't go on depositing with its residues, and no foreign solid is named. One is named only if it's favoured at the end of every dose (in unlimited growth, of the precursor's), among the elements and the incomplete set of compounds, nearly all binary, that were calculated. The face also has to hold over one atom a nm² of each of its foreign elements, even if only in whole ligands, so a solid may be favoured within a window too. Of several, the one that gains most for each of its atoms is named, though another may be more stable. All four functionals put every checked deposition from a halide, a carbonyl or RuO4 too far uphill, by about half of its enthalpy's mean size, so a lack of growth, or etching, may be false even where they agree.", "doubt": "Near or below the simulated amounts of O*, DFT's layers rebuild the face or react, so their saturation is unsure, and a real face may go on reacting.", "rev-vdW-DF2": {"outcomes": {"50 to 75 °C": "no growth of Rh", "100 to 300 °C": "no growth of Rh, with solid RhO2 favoured", "325 to 425 °C": "unlimited growth, with solid RhO2 favoured", "450 to 650 °C": "unlimited growth"}, "°C": [100, 150, 200, 250, 300, 350, 400], "Rh in a cycle": [0.022, 0, 0, 0, 0.054, 0.49, 1.7], "Rh from the precursor alone": [0, 0, 0, 0, 0.012, 0.27, 1.6], "still_changing_in_the_last_cycle": "75 to 125 °C", "earlier_cycles_that_did_grow_where_the_last_doesn't,_if_ten_or_more": {"100 °C": 27, "125 °C": 36, "150 °C": 22, "175 °C": 14}, "at_300_°C_where_the_cycles_give_no_growth": {"left_on_each_nm2": {"O*": 9.4}, "most_limiting_step": "O2* → O2(g), in the dose and purge of H2O. Its barrier on the bare face is 1.94 eV. Made ten times faster both ways, it raises the growth a few cycles later from 0.054 to 0.2, the most of 5 tried that pile up no residue. Over the last 20 of 200 more cycles the mean growth is 0.2 with that haste, and 0.054 without."}}, "r²SCAN+rVV10": {"outcomes": {"50 °C": "no growth of Rh", "75 to 300 °C": "no growth of Rh, with solid Rh2O3 favoured", "325 to 450 °C": "self-limited growth, with solid Rh2O3 favoured", "475 °C": "self-limited growth", "500 to 650 °C": "unlimited growth"}, "°C": [100, 150, 200, 250, 300, 350, 400], "Rh in a cycle": [0.036, 0, 0, 0, 0.06, 0.62, 2.2], "Rh from the precursor alone": [0, 0, 0, 0, 0, 0, 0.098], "still_changing_in_the_last_cycle": "100 to 125 °C", "earlier_cycles_that_did_grow_where_the_last_doesn't,_if_ten_or_more": {"100 °C": 14, "125 °C": 27, "150 °C": 21, "175 °C": 16, "200 °C": 12}, "at_300_°C_where_the_cycles_give_no_growth": {"left_on_each_nm2": {"O*": 9.7}, "most_limiting_step": "O2* → O2(g), in the dose and purge of H2O. Its barrier on the bare face is 1.91 eV. Made ten times faster both ways, it raises the growth a few cycles later from 0.06 to 0.23, the most of 5 tried that pile up no residue. Over the last 20 of 200 more cycles the mean growth is 0.24 with that haste, and 0.06 without."}}, "optB88-vdW": {"outcomes": {"50 °C": "no growth of Rh", "75 to 325 °C": "no growth of Rh, with solid RhO2 favoured", "350 to 475 °C": "unlimited growth, with solid RhO2 favoured", "500 to 650 °C": "unlimited growth"}, "°C": [100, 150, 200, 250, 300, 350, 400], "Rh in a cycle": [0.01, 0, 0, 0, 0.025, 0.3, 1.1], "Rh from the precursor alone": [0, 0, 0, 0, 0.015, 0.14, 1.4], "still_changing_in_the_last_cycle": "100 °C", "earlier_cycles_that_did_grow_where_the_last_doesn't,_if_ten_or_more": {"100 °C": 33, "125 °C": 29, "150 °C": 17, "175 °C": 11}, "at_325_°C_where_the_cycles_give_no_growth": {"left_on_each_nm2": {"O*": 9.3}, "most_limiting_step": "O2* → O2(g), in the dose and purge of [RhCl(PF3)2]2. Its barrier on the bare face is 1.97 eV. Made ten times faster both ways, it raises the growth a few cycles later from 0.11 to 0.35, the most of 6 tried that pile up no residue. Over the last 20 of 200 more cycles the mean growth is 0.35 with that haste, and 0.11 without."}}, "RPBE": {"outcomes": {"50 to 225 °C": "no growth of Rh", "250 to 300 °C": "self-limited growth", "325 to 650 °C": "unlimited growth"}, "°C": [100, 150, 200, 250, 300, 350, 400], "Rh in a cycle": [0, 0, 0.0052, 0.15, 0.56, 2.8, 8.7], "Rh from the precursor alone": [0, 0, 0, 0.009, 0.11, 0.98, 6.2], "earlier_cycles_that_did_grow_where_the_last_doesn't,_if_ten_or_more": {"175 °C": 14}, "at_225_°C_where_the_cycles_give_no_growth": {"left_on_each_nm2": {"O*": 8.0}, "most_limiting_step": "O2* → O2(g), in the dose and purge of H2O. Its barrier on the bare face is 1.27 eV. Made ten times faster both ways, it raises the growth a few cycles later from 0.036 to 0.13, the most of 5 tried that pile up no residue. Over the last 20 of 200 more cycles the mean growth is 0.13 with that haste, and 0.036 without."}}, "rev-vdW-DF2, if every adsorbate crowds every other": {"50 to 150 °C": "no growth of Rh", "175 to 300 °C": "no growth of Rh, with solid RhO2 favoured", "325 to 425 °C": "unlimited growth, with solid RhO2 favoured", "450 to 650 °C": "unlimited growth"}, "rev-vdW-DF2, if a metal atom can join or leave the film with one halogen, as at a kink": {"50 to 75 °C": "no growth of Rh", "100 to 300 °C": "no growth of Rh, with solid RhO2 favoured", "325 to 425 °C": "unlimited growth, with solid RhO2 favoured", "450 to 650 °C": "unlimited growth"}}, "one_simulated_cycle": {"about": "Cycle 100 of rev-vdW-DF2's simulation at 325 °C, on each nm². Only the largest amounts are given.", "doses": [{"dose": "[RhCl(PF3)2]2", "gases_given_off_less_taken_up": {"PF3(g)": 0.39, "RhCl(PF3)2(g)": -0.2, "O2(g)": 0.037}, "left_after_its_purge": {"O*": 9.2, "Cl*": 0.2}}, {"dose": "H2O", "gases_given_off_less_taken_up": {"HCl(g)": 0.2, "H2O(g)": -0.1, "O2(g)": 0.015, "H2(g)": 0.0062}, "left_after_its_purge": {"O*": 9.3}}]}, "simulated_window_up_to_400_°C": {"rev-vdW-DF2": "none", "r²SCAN+rVV10": "none", "optB88-vdW": "none", "RPBE": "250 to 300 °C", "agreement": "The functionals disagree on whether there is one.", "rev-vdW-DF2, if every adsorbate crowds every other": "none", "rev-vdW-DF2, if a metal atom can join or leave the film with one halogen, as at a kink": "none", "self-limited growth, without the window's other conditions": {"rev-vdW-DF2": "none", "r²SCAN+rVV10": "325 to 400 °C", "optB88-vdW": "none", "RPBE": "250 to 300 °C"}}}